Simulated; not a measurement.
{"formula": "ScOsGe", "space_group": "P-62m", "property": "optical response and colour of a metal", "method": {"name": "r²SCAN", "program": "dft", "known_error": "In our tests on 21 metals, its reflectance near 633 nm missed the measured one by 4 percentage points in the median, but by 19 to 28 in copper, TiN and AuAl₂, and in an earlier test by 38 in VN."}, "notes": ["The spectrum is that of independent particles, without local fields or spin–orbit coupling. The free electrons' damping isn't calculated, but taken as 0.1 eV. The transitions between bands are smeared by 0.1 eV, and their lifetimes, which would smooth peaks and dips, are left out.", "A reflectance is a flat surface's at normal incidence, and the colour is that of its mirror reflection in daylight. They and ε are means over polarisations. The film is free-standing and has that mean ε, and the sunlight is AM1.5G. The sphere is far smaller than the wavelength, and a value for a range is a mean over photon energy. The dip is the lowest clear local minimum from 390 to 750 nm, and its place is only rough.", "The lowest plasmon is taken as the first energy at which ε₁ rises through zero with an ε₂ under 2, or under 5 if that zero is sharp. The strongest peak of energy loss can lie far higher. Over 8 eV ε₁ often grazes zero, so the plasmon can be many eV wide, and another zero could have counted. Its energy hasn't been tested against measurement."], "caution": "Some of these results are doubtful; see the notes after them.", "structure": {"cell": {"a": 6.966, "c": 3.44}, "sites": [["Sc", "3f", 0.4011, 0, 0], ["Os", "3g", 0.7449, 0, 0.5], ["Ge", "1a", 0, 0, 0], ["Ge", "2d", "1/3", "2/3", 0.5]], "relaxed_in": "r²SCAN", "starting_structure": "a calculated one from the Materials Project"}, "values": {"unscreened_plasma_energy_of_free_electrons_eV": 2.64, "least_unscreened_plasma_energy_over_polarisations_eV": 0.86, "polarisation_of_plasmon_and_onset": "along c", "lowest_plasmon_eV": 19.69, "interband_onset_eV": null, "reflectance_percent": {"450 nm": 48, "550 nm": 49, "633 nm": 53, "650 nm": 52}, "permittivity_at_633_nm": {"ε1": 14, "ε2": 24}, "dip_in_reflectance": {"wavelength_nm": 500, "reflectance_percent": 46}, "interband_ε2": {"0.5 eV": 6.5, "0.75 eV": 4.5, "1 eV": 5.5, "1.25 eV": 20, "1.5 eV": 17, "2 eV": 24, "3 eV": 20, "5 eV": 11}, "colour_CIELAB": {"L*": 76, "a*": 4, "b*": 2, "C*": 4}, "sunlight_absorbed_by_an_opaque_piece_percent": 49, "daylight_through_a_10_nm_film_percent": 22, "width_of_hyperbolic_range_eV": 0.29, "absorption_of_a_small_sphere_in_water_um2_per_um3": {"400 to 700 nm": 9.2, "700 to 1350 nm": 2.3}, "mean_interband_ε2_from_800_to_2500_nm": 10}, "ground_state": {"method": "r²SCAN", "program": "dft", "energy_above_hull_meV_per_atom": 0, "magnetic_order": "none"}, "notes_on_the_results": {"notes": ["The free electrons' plasma energy is 2.64 eV (0.9 across c and 4.4 along c). The plasmon is given for light polarised along c, where the crystal conducts best. That polarisation's ε₁ first rises through zero at 0.79 eV, but with an ε₂ of 15 that is too damped to count as a plasmon. The lowest zero that is sharp, or has little loss, is the plasmon at 19.69 eV.", "Up to 8 eV, the mean ε₂ of the transitions between bands has local peaks of 24 at 1.9 eV and 24 at 3.4 eV. For light polarised along c, the ε₂ of the transitions between bands is already over 1 at 0.3 eV, the lowest energy that is looked at, so no onset is given. A clear window, in which it stays under 1 just above the plasmon, is looked for only where the plasmon lies under 5 eV.", "The absorption of a small sphere of it in water has no strong, clear peak between 0.5 and 5 eV, but rises to 45 μm² per μm³ by 5 eV. The sphere's plasmon needs ε₁ near −3.5 and a small ε₂.", "From 0.31 eV to 0.60 eV the crystal is hyperbolic: ε₁ is negative for one polarisation and positive for another, and in both larger in size than ε₂. The loss matters least at 0.41 eV, where ε is 15 + 7.8i across c and −74 + 40i along c. Its lower end is set by the positive ε₁, and just beyond it ε is 14 + 14i across c. Its upper end is set by the negative ε₁, and just beyond it ε is −20 + 20i along c.", "Its free electrons move almost only along one direction. Such a metal often opens a gap by a Peierls distortion, which needs a larger cell or less symmetry than the relaxation allows."]}, "run_times": {"this_property": ["r²SCAN single point with independent-particle optics (9 atoms, 637 k-points, 74 empty bands): 31 min on 4 vCPUs (AMD EPYC)."]}}